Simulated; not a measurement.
{"formula": "Li5Co3O8", "space_group": "P1", "property": "Bader charges", "method": {"name": "r²SCAN+U (U = 2.3 eV on Co), with Bader's analysis of the density", "program": "our DFT code", "known_error": "In our tests on over 100 crystals, our DFT code's and VASP's mean charges of an element differed by 0.01 e in the median, and by about 0.3 e at most, in perchlorates, where our DFT code's match a calculation with all the electrons."}, "notes": ["Sites are numbered by element in the order of the structure's list, and are given only where an element's atoms differ by 0.05 e or more.", "A Bader charge is not an oxidation state: in a salt it's usually smaller, and in an alloy it also counts how the atoms share the space.", "Our own script averages the atoms' charges, and gives any maximum of the density on a bond between two like atoms of a non-metal or metalloid to those atoms.", "The remaining notes are on the crystal's structure and ground state.", "The crystal's structure is within 0.1 Å of space group P-1.", "In our tests on oxides, the gap in r²SCAN with a U missed measured ones by 0.5 eV on average, and was about as often too wide as too narrow.", "r²SCAN+U can choose the wrong magnetic order, or give one to a crystal that really has none.", "With a U, an order of the d orbitals can distort a crystal far more than it really does."], "values": {"mean_charges_e": {"Li": 0.9, "Co": 1.6, "O": -1.16}, "charges_of_unlike_sites_e": {"Co1": 1.65, "Co2": 1.49, "Co3": 1.65, "O1": -1.13, "O2": -1.2, "O3": -1.18, "O4": -1.17, "O5": -1.12, "O6": -1.2, "O7": -1.15, "O8": -1.13}, "mean_basin_volumes_Å3": {"Li": 2.7, "Co": 6.8, "O": 11.6}}, "structure": {"cell": {"a": 4.852, "b": 4.936, "c": 5.618, "alpha": 73.03, "beta": 89.75, "gamma": 80.9}, "sites": [["Li", "1a", 0, 0, 0], ["Li", "1a", 0.009, 0.9885, 0.5148], ["Li", "1a", 0.2544, 0.4914, 0.8805], ["Li", "1a", 0.4884, 0.9967, 0.765], ["Li", "1a", 0.5001, 0.9996, 0.2501], ["Co", "1a", 0.2495, 0.4974, 0.3845], ["Co", "1a", 0.7488, 0.4953, 0.6343], ["Co", "1a", 0.7536, 0.4972, 0.1272], ["O", "1a", 0.1039, 0.2785, 0.204], ["O", "1a", 0.116, 0.2716, 0.672], ["O", "1a", 0.3839, 0.7176, 0.5582], ["O", "1a", 0.3888, 0.7152, 0.0911], ["O", "1a", 0.6188, 0.2792, 0.4336], ["O", "1a", 0.6428, 0.2661, 0.9433], ["O", "1a", 0.8511, 0.7202, 0.8315], ["O", "1a", 0.8853, 0.7175, 0.3268]], "relaxed_in": "r²SCAN+U (U = 2.3 eV on Co)", "starting_structure": "a calculated one from the Alexandria database"}, "ground_state": {"method": "r²SCAN+U", "program": "our DFT code", "energy_above_hull_meV_per_atom": 7, "magnetic_order": "antiferromagnetic"}, "notes_on_the_results": {"notes": ["The remaining notes are on the crystal's structure and ground state.", "The crystal's relaxation began in space group P-1 with 16 atoms in the primitive cell, and didn't keep that symmetry."]}, "run_times": {"this_property": ["Our DFT code, r²SCAN+U single point with Bader charges (32 atoms, 168 k-points, spin-polarised): 3.9 min on 16 vCPUs (Intel Xeon)."]}}